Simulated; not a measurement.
{"title": "On YF₃(010) with one added YF₃ unit, one Y atom takes 1 CH₃ in exchange for the surface's halide", "sort": "ligand exchange", "process": "A model of a step in thermal atomic layer etching. Materials and reagents are varied systematically, so this pair needn't be a known or workable etch.", "surface": "YF₃(010) with one added YF₃ unit. The reacting atom is the added Y. It starts with 6 F as neighbours, of which 1 F is terminal.", "notation": "Each energy is that of its equation's right side less the left, so it's negative where energy is released. What isn't in square brackets is a gas.", "series": [{"series": "On fluorides and fluorinated surfaces, a metal atom takes 1 CH₃ in exchange for the surface's halide", "what_changes": "the surface", "here": "YF₃(010) with one added YF₃ unit"}, {"series": "On YF₃(010) with one added YF₃ unit, one Y atom takes 1 of an anionic ligand in exchange for the surface's halide", "what_changes": "the ligand", "here": "CH₃"}, {"series": "On YF₃(010) with one added YF₃ unit, one Y atom takes one CH₃ after another", "what_changes": "their number", "here": 1}], "method": {"slab": "The slab was cut from the crystal, at r²SCAN+rVV10's lattice, as a stoichiometric and nonpolar one whose ending the learned potential PET-MAD chose. Both its sides were relaxed in r²SCAN+rVV10 before its lowest atoms were held. One formula unit was then put on top, in the lowest place that the potential found, as a model of a rough surface. For this record DFT relaxed all but the 36 held atoms of the slab's 148 (Y₃₇F₁₁₁), in a periodic cell of 13.02 by 13.46 Å at 71° (1.66 nm²) that is 32.5 Å high.", "dft": "Plane-wave PAW DFT in our DFT code, with a cutoff of 570 eV (around which the plane waves fade out), the Γ point alone, Gaussian smearing of 0.02 eV and a dipole correction. Each gas is one molecule in a box, at the same cutoff. Structures were converged on r²SCAN+rVV10's own forces, to 0.03 eV/Å unless a doubt says otherwise, by our optimiser, in which a learned potential only chooses the next point. Each energy is then a single point with a search for lower electronic states, magnetic ones included. The values in HSE06-D3(BJ), rev-vdW-DF2, RPBE and ωB97M-V are such single points on r²SCAN+rVV10's structures, and not those methods' own minima or saddles. RPBE has no dispersion term, so can put a state that dispersion binds, as it does a large adsorbed molecule, far too high. The values on a finer k-mesh are single points on the same structures.", "search": "Each changed surface was searched with the potential PET-MAD-S 1.6, learned from r²SCAN without spin, with D3(BJ) added, in 144 to 480 relaxations from random starts, short hot dynamics, ligands placed anew and hops of anions. Only forms in which every ligand is whole and bonded to the reacting atom, and no other metal atom has moved by over 1.6 Å, were counted. Those counts include a deeper search, from new starts and with more moves of anions, for the surface without its Y atom and 3 F. The vacancy was also searched without the limit on moves, which gained 0.1 eV at most. Molecules' shapes and spins were searched with the learned potential OrbMol-v2. DFT relaxed the lowest one or few of each, and its own lowest is given. A lower form may exist.", "crystal": "The bulk crystal is YF₃ in the space group Pnma, relaxed in r²SCAN+rVV10, with a 4×3×5 mesh of k-points."}, "known_errors": ["This sort missed our check against the temperatures at which chlorosilanes and TiCl₄ begin to etch fluoride powders, which tests only an order. Over 17 cases, the energy of an atom's whole removal from one flat face in r²SCAN+rVV10 put 28 of 38 like pairs (74%) in the measured order, where the mark was 75% and chance gives 50%. Those cases rest on seven slabs, and no other ligand or sort of surface was tested.", "A search with twice the effort and another seed led DFT to a form of one of the changed surfaces over 0.1 eV lower in 11 of 46 repeated cases (by up to 1.33 eV). Those repeats were made without any deeper search. On halides, slabs with 1.5 to 2.1 times the atoms changed 12 cases' energies by 0.076 eV on average (2.1% of their mean size), and by at most 0.22. VASP, on the same structures and where it found the same total moments, changed 26 cases' energies by 0.035 eV on average (1.3% of their mean size), and by at most 0.18. A finer k-mesh changed 24 cases' energies by 0.007 eV on average (0.2% of their mean size), and by at most 0.08.", "With two or more ligands on the atom, one search alone can miss a far lower form. ", "Molecules and crystals passed our check of the changes between like cases, against measured or tabulated enthalpies, which include the vibrations that these energies lack. r²SCAN+rVV10's mean errors, with their shares of the enthalpies' mean size, were 0.17 eV (5%) for 19 sublimations of halides, 0.10 eV (9%) for 13 gaseous dimers and adducts, 0.31 eV (33%) for 9 gas reactions that each exchange two to four F for Cl (half of it from InF₃ alone) and 0.33 eV (35%) for 4 reactions that form gaseous acetylacetonates. In the first two groups its values mostly lie above the enthalpies. On r²SCAN+rVV10's structures the four shares were 4, 8, 50 and 52% in HSE06-D3(BJ); 11, 10, 39 and 46% in rev-vdW-DF2; 43, 42, 41 and 53% in RPBE; 4, 5, 35 and 24% in ωB97M-V.", "Energies are electronic ones, extrapolated to no smearing, with no zero-point, thermal or entropy terms and no spin–orbit coupling. They hold for this slab and coverage, and the slab's size wasn't varied for this case.", "These are differences between minima. No barrier was calculated, nor any decomposition of the ligands, and each gas is the one written molecule, though some would condense or form larger ones."], "values": [{"quantity": "energy to take up the last ligand from its acid", "definition": "[the starting surface] + CH₄ → [the surface with 1 CH₃ on its Y atom and 1 F fewer] + HF", "eV": {"r²SCAN+rVV10": 2.8, "HSE06-D3(BJ)": 2.66, "rev-vdW-DF2": 2.75, "RPBE": 2.7, "ωB97M-V": 2.72, "r²SCAN+rVV10 on a finer k-mesh": 2.8}, "agreement": "The 4 methods with dispersion agree on the sign, and span 0.14 eV, or 5% of r²SCAN+rVV10's value. RPBE, without dispersion, has the same sign as r²SCAN+rVV10."}, {"quantity": "energy for the atom to leave with its ligands", "definition": "[the surface with 1 CH₃ on its Y atom and 1 F fewer] → [the surface without its Y atom and 3 F] + YF₂(CH₃)", "eV": {"r²SCAN+rVV10": 3.43, "HSE06-D3(BJ)": 3.29, "rev-vdW-DF2": 2.92, "RPBE": 1.86, "ωB97M-V": 3.39, "r²SCAN+rVV10 on a finer k-mesh": 3.43}, "agreement": "The 4 methods with dispersion agree on the sign, and span 0.51 eV, or 15% of r²SCAN+rVV10's value. RPBE, without dispersion, has the same sign as r²SCAN+rVV10."}, {"quantity": "energy for the atom to leave as its plain halide", "definition": "[the starting surface] → [the surface without its Y atom and 3 F] + YF₃", "eV": {"r²SCAN+rVV10": 3.49, "HSE06-D3(BJ)": 3.33, "rev-vdW-DF2": 3.0, "RPBE": 1.92, "ωB97M-V": 3.41, "r²SCAN+rVV10 on a finer k-mesh": 3.49}, "agreement": "The 4 methods with dispersion agree on the sign, and span 0.49 eV, or 14% of r²SCAN+rVV10's value. RPBE, without dispersion, has the same sign as r²SCAN+rVV10."}, {"quantity": "energy of the whole removal from this site", "definition": "[the starting surface] + CH₄ → [the surface without its Y atom and 3 F] + YF₂(CH₃) + HF", "eV": {"r²SCAN+rVV10": 6.23, "HSE06-D3(BJ)": 5.95, "rev-vdW-DF2": 5.67, "RPBE": 4.56, "ωB97M-V": 6.11, "r²SCAN+rVV10 on a finer k-mesh": 6.23}, "agreement": "The 4 methods with dispersion agree on the sign, and span 0.56 eV, or 9% of r²SCAN+rVV10's value. RPBE, without dispersion, has the same sign as r²SCAN+rVV10."}, {"quantity": "energy of the whole removal from the bulk crystal", "definition": "[one Y atom's share of the bulk crystal] + CH₄ → YF₂(CH₃) + HF", "eV": {"r²SCAN+rVV10": 7.55, "HSE06-D3(BJ)": 7.12, "rev-vdW-DF2": 6.79, "RPBE": 5.27, "ωB97M-V": 7.51}, "agreement": "The 4 methods with dispersion agree on the sign, and span 0.76 eV, or 10% of r²SCAN+rVV10's value. RPBE, without dispersion, has the same sign as r²SCAN+rVV10."}, {"quantity": "energy to take up the last ligand from another reagent", "definition": "[the starting surface] + Al(CH₃)₃ → [the surface with 1 CH₃ on its Y atom and 1 F fewer] + AlF(CH₃)₂", "eV": {"r²SCAN+rVV10": 0.63, "HSE06-D3(BJ)": 0.62, "rev-vdW-DF2": 0.64, "RPBE": 0.64, "ωB97M-V": 0.61, "r²SCAN+rVV10 on a finer k-mesh": 0.63}, "agreement": "The 4 methods with dispersion agree on the sign, and span 0.03 eV, or 5% of r²SCAN+rVV10's value. RPBE, without dispersion, has the same sign as r²SCAN+rVV10."}, {"quantity": "energy of the whole removal from this site by that reagent", "definition": "[the starting surface] + Al(CH₃)₃ → [the surface without its Y atom and 3 F] + YF₂(CH₃) + AlF(CH₃)₂", "eV": {"r²SCAN+rVV10": 4.05, "HSE06-D3(BJ)": 3.91, "rev-vdW-DF2": 3.57, "RPBE": 2.5, "ωB97M-V": 3.99, "r²SCAN+rVV10 on a finer k-mesh": 4.05}, "agreement": "The 4 methods with dispersion agree on the sign, and span 0.48 eV, or 12% of r²SCAN+rVV10's value. RPBE, without dispersion, has the same sign as r²SCAN+rVV10."}], "states": {"about": "All of these are r²SCAN+rVV10's, unless a key names another method. An atom's number is its place in the cell, and a bonded neighbour is any atom within about 1.3 times the sum of the covalent radii. A slab's gap and edges are those of the whole thin slab at its k-points, surface states and underside included, so they aren't the material's own. Where a molecule has no bound empty level, its LUMO is a state of its box. The dipole is the whole cell's, and is positive where its positive end is on top. Numbers differ from state to state. Positions are those of the reacting atom, its ligands and their bonded neighbours, or of the atoms around a vacancy, with the vacuum along +z.", "each": [{"state": "the starting surface", "formula": "Y₃₇F₁₁₁", "bonded_neighbours_Å": {"Y145": "F146 1.98, F148 2.11, F147 2.16, F130 2.22, F131 2.37, F105 2.49"}, "bonds_that_tie_it_to_the_surface_Å": {"Y145": [2.11, 2.16, 2.22, 2.37, 2.49]}, "bader_charges_e": {"Y145": 2.36}, "gap_eV": {"r²SCAN+rVV10": 7.2, "HSE06-D3(BJ)": 8.52}, "band_edges_from_the_vacuum_eV": {"r²SCAN+rVV10": {"highest_filled": -9.33, "lowest_empty": -2.13}, "HSE06-D3(BJ)": {"highest_filled": -10.44, "lowest_empty": -1.92}}, "dipole_e_Å": -0.48, "positions_Å": "F105 6.87 3.29 14.33; F130 4.60 3.50 15.76; F131 5.82 1.09 15.51; Y145 6.50 2.97 16.78; F146 6.09 2.66 18.69; F147 6.69 5.06 16.26; F148 8.32 2.03 16.26"}, {"state": "the surface with 1 CH₃ on its Y atom and 1 F fewer", "formula": "Y₃₇CH₃F₁₁₀", "other_starts_relaxed_by_dft_lie_higher_by_eV": [0.3], "bonded_neighbours_Å": {"Y145": "F147 2.11, F146 2.16, F130 2.21, F131 2.37, F105 2.57, C148 2.34"}, "bonds_that_tie_it_to_the_surface_Å": {"Y145": [2.11, 2.16, 2.21, 2.37, 2.57]}, "ligands'_bonds_to_metal_atoms_Å": ["CH₃: C148–Y145 2.34"], "rise_from_its_starting_place_Å": 0.03, "bader_charges_e": {"Y145": 2.28, "C148": -0.58, "sum over the ligands": -0.68}, "gap_eV": {"r²SCAN+rVV10": 3.79, "HSE06-D3(BJ)": 4.66}, "band_edges_from_the_vacuum_eV": {"r²SCAN+rVV10": {"highest_filled": -5.77, "lowest_empty": -1.98}, "HSE06-D3(BJ)": {"highest_filled": -6.42, "lowest_empty": -1.77}}, "dipole_e_Å": -0.35, "positions_Å": "F105 6.85 3.29 14.29; F130 4.58 3.44 15.80; F131 5.83 1.07 15.51; Y145 6.48 2.95 16.81; F146 6.66 5.03 16.26; F147 8.31 2.05 16.26; C148 6.03 2.60 19.08; H149 5.52 1.64 19.26; H150 6.94 2.57 19.70; H151 5.39 3.37 19.52"}, {"state": "CH₄", "formula": "CH₄", "bonded_neighbours_Å": {"H1": "C2 1.09"}, "bader_charges_e": {"H1": -0.01, "C2": 0.02}}, {"state": "HF", "formula": "HF", "bonded_neighbours_Å": {"H1": "F2 0.92"}, "bader_charges_e": {"H1": 0.72, "F2": -0.72}}, {"state": "the surface without its Y atom and 3 F", "formula": "Y₃₆F₁₀₈", "bonded_neighbours_Å": {"F130": "Y32 2.22, Y31 2.22", "F131": "Y10 2.22, Y32 2.22", "F105": "Y28 2.27, Y31 2.39, Y32 2.46", "Y28": "8 F at 2.22 to 2.46", "Y31": "8 F at 2.22 to 2.45"}, "gap_eV": {"r²SCAN+rVV10": 7.86, "HSE06-D3(BJ)": 9.2}, "dipole_e_Å": 0.0, "positions_Å": "Y28 9.03 2.39 14.11; Y31 6.16 5.57 14.11; F105 6.96 3.32 14.15; F130 4.95 4.20 15.37; F131 5.91 1.01 15.37"}, {"state": "YF₂(CH₃)", "formula": "YCH₃F₂", "bonded_neighbours_Å": {"Y1": "F2 1.99, F3 1.99, C4 2.34"}, "bader_charges_e": {"Y1": 2.2, "F2": -0.77, "F3": -0.77, "C4": -0.57}, "homo_lumo_gap_eV": {"r²SCAN+rVV10": 3.57, "HSE06-D3(BJ)": 4.07}, "positions_Å": "Y1 9.01 9.07 8.08; F2 9.20 10.56 9.38; F3 8.52 9.53 6.21; C4 7.78 7.27 8.93; H5 6.74 7.57 9.12; H6 7.72 6.41 8.24; H7 8.16 6.89 9.88"}, {"state": "YF₃", "formula": "YF₃", "bonded_neighbours_Å": {"Y1": "F2 1.99, F4 1.99, F3 1.99"}, "bader_charges_e": {"Y1": 2.32, "F4": -0.77}}, {"state": "Al(CH₃)₃", "formula": "AlC₃H₉", "bonded_neighbours_Å": {"Al1": "C2 1.95, C10 1.95, C6 1.95"}, "bader_charges_e": {"Al1": 2.35, "C10": -0.75}}, {"state": "AlF(CH₃)₂", "formula": "AlC₂H₆F", "bonded_neighbours_Å": {"Al1": "F2 1.66, C3 1.94, C7 1.94"}, "bader_charges_e": {"Al1": 2.41, "F2": -0.89, "C7": -0.77}}]}, "run_times": ["r²SCAN+rVV10 relaxation in our DFT code, with the learned potential PET-MAD choosing the steps, 5 runs (144 to 151 atoms): 86 to 178 s each on 16 vCPUs (AMD EPYC, Intel Xeon).", "r²SCAN+rVV10 single point in our DFT code, with a search for lower electronic states, 8 runs (144 to 151 atoms): 148 to 547 s each on 16 vCPUs (AMD EPYC, AMD EPYC 9755, Intel Xeon).", "search for low forms with the learned potential PET-MAD and D3(BJ), 6 runs (144 to 151 atoms): 2,013 to 6,171 s each on 16 vCPUs (AMD EPYC, Intel Xeon).", "rev-vdW-DF2 single point in our DFT code, with a search for lower electronic states, 4 runs (144 to 151 atoms): 72 to 123 s each on 16 vCPUs (AMD EPYC, Intel Xeon).", "RPBE single point in our DFT code, with a search for lower electronic states, 4 runs (144 to 151 atoms): 53 to 310 s each on 16 vCPUs (AMD EPYC, Intel Xeon).", "HSE06-D3(BJ) single point in our DFT code, with a search for lower electronic states, 4 runs (144 to 151 atoms): 21 to 24 s each on one H100.", "ωB97M-V single point in our DFT code, with a search for lower electronic states, 4 runs (144 to 151 atoms): 54 to 73 s each on one H100.", "a run of our DFT code that needed more memory (151 atoms): 541 s on 16 vCPUs (AMD EPYC).", "r²SCAN+rVV10 single point in our DFT code, with a search for lower electronic states (151 atoms): 308 s on 32 vCPUs (AMD EPYC).", "search for a molecule's low forms with the learned potential OrbMol-v2, 6 runs (2 to 13 atoms): 12 to 18 s each on 8 vCPUs (AMD EPYC, Intel Xeon).", "r²SCAN+rVV10 relaxation of a molecule in our DFT code, with the learned potential OrbMol-v2 choosing the steps, 6 runs (2 to 13 atoms): 12 to 28 s each on 16 vCPUs (AMD EPYC).", "r²SCAN+rVV10 single point of a molecule in our DFT code, with a search for lower electronic states, 12 runs (2 to 13 atoms): 27 to 99 s each on 8 vCPUs (AMD EPYC).", "rev-vdW-DF2 single point of a molecule in our DFT code, with a search for lower electronic states, 6 runs (2 to 13 atoms): 18 to 40 s each on 8 vCPUs (AMD EPYC, Intel Xeon).", "RPBE single point of a molecule in our DFT code, with a search for lower electronic states, 6 runs (2 to 13 atoms): 9 to 23 s each on 8 vCPUs (AMD EPYC).", "HSE06-D3(BJ) single point of a molecule in our DFT code, with a search for lower electronic states, 6 runs (2 to 13 atoms): 19 to 41 s each on 8 vCPUs (AMD EPYC).", "ωB97M-V single point of a molecule in our DFT code, with a search for lower electronic states, 3 runs (2 to 5 atoms): 66 to 103 s each on 8 vCPUs (AMD EPYC).", "a run of our DFT code that needed more memory, 3 runs (7 to 13 atoms): 31 to 95 s each on 8 vCPUs (AMD EPYC, Intel Xeon).", "ωB97M-V single point of a molecule in our DFT code, with a search for lower electronic states, 3 runs (7 to 13 atoms): 17 to 19 s each on one H200.", "r²SCAN+rVV10 single point of the bulk crystal in our DFT code, with a search for lower electronic states (16 atoms): 11 s on 16 vCPUs (AMD EPYC).", "rev-vdW-DF2 single point of the bulk crystal in our DFT code, with a search for lower electronic states (16 atoms): 7 s on 16 vCPUs (AMD EPYC).", "RPBE single point of the bulk crystal in our DFT code, with a search for lower electronic states (16 atoms): 6 s on 16 vCPUs (AMD EPYC).", "HSE06-D3(BJ) single point of the bulk crystal in our DFT code, with a search for lower electronic states (16 atoms): 19 s on one H100.", "ωB97M-V single point of the bulk crystal in our DFT code, with a search for lower electronic states (16 atoms): 21 s on one H100."]}